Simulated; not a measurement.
{"formula": "GeSb2Te4", "space_group": "R3m", "property": "point defect", "of": {"defect": "Ni on Ge's site"}, "method": {"name": "DD-RSH-CAM supercell at one k-point, with the atoms held where r²SCAN+rVV10 left them after a search in PBEsol, and corrected for its size", "program": "VASP 6.6.1, with our DFT code for the band gap and the permittivities, and pydefect 0.10.1 for the correction", "known_error": "Only four levels of V to Ni in semiconductors were checked, which were 0.5 eV from measured ones on average and up to 1.2."}, "notes": ["Those differ slightly, which adds to the error of any difference between the runs, and can by itself fail a check.", "Where Ni has a partly filled d or f shell, its levels are less sure, since its structures and spins come from semilocal functionals, and a hybrid too can misplace such a shell.", "An electron that might trap itself beside it wasn't sought. Only the nearest neighbours are listed, so longer bonds may be left out.", "The remaining notes are on the crystal's structure and ground state.", "Without spin–orbit coupling, a narrow gap in r²SCAN+rVV10 of a compound of Sb, Te, Hg or Tl can be too wide as well as too narrow.", "With spin–orbit coupling a gap in r²SCAN+rVV10 is usually too narrow, so it needn't be nearer the real one than the gap without."], "caution": "Some of these results are doubtful; see the notes after them.", "values": {"host_band_gap_eV": 0.33, "stable_charges": [0], "transition_levels": []}, "structure": {"cell": {"a": 4.223, "c": 42.779}, "sites": [["Ge", "3a", 0, 0, 0], ["Sb", "3a", 0, 0, 0.2422], ["Sb", "3a", 0, 0, 0.4816], ["Te", "3a", 0, 0, 0.1081], ["Te", "3a", 0, 0, 0.3663], ["Te", "3a", 0, 0, 0.6164], ["Te", "3a", 0, 0, 0.8624]], "relaxed_in": "r²SCAN+rVV10", "starting_structure": "a calculated one from the Materials Project"}, "ground_state": {"method": "r²SCAN+rVV10", "program": "our DFT code", "energy_above_hull_meV_per_atom": 17, "magnetic_order": "none"}, "notes_on_the_results": {"notes": ["Charges from +2 to −2 were calculated, in a supercell of 49 atoms whose images lie 11.2 Å apart. There, at one mean-value k-point, away from Γ, VASP relaxed 27 defect structures with PBEsol, and then, with r²SCAN+rVV10, the best at each charge that the defect held. A relaxation stops, often at its first step in the second functional, once it is predicted to gain under 4 meV more in the first or 8 meV in the second, and that gain is counted. One that runs out of steps may have up to 50 meV left. The size correction (after Kumagai and Oba) uses a static permittivity of 23 to 141 by axis, from our DFT code's perturbation theory with r²SCAN. That functional gives this crystal a direct gap of only 0.33 eV, so the permittivity is a rough one, from a coarse k-mesh that avoids the points of high symmetry.", "VASP then ran DD-RSH-CAM on four of the defect's structures and on the perfect cell, with the atoms held. Those are the states that were stable in r²SCAN or might become so, with any other spin that lay lowest in PBEsol but that neither of the two could hold, and the hybrid hasn't tested any other charge. The valence-band top is the perfect cell's highest level, moved by r²SCAN's step from its k-point to the true top, and the gap of 0.3 eV is DD-RSH-CAM's by our DFT code. Spin–orbit coupling is left out, and may narrow that gap by up to a few tenths of an eV. DD-RSH-CAM's share of exact exchange falls from 100% at short range to 2% at long range, which is the inverse of the crystal's electronic permittivity, and is half way between at 0.4 Å.", "The defect is neutral at every Fermi level, with no level found in the gap. No positive state was found to be stable in the gap (though the crossing (+1/0) lies only 0.25 eV inside the valence band). No negative state was found to be stable in the gap.", "Counting from the valence-band top, the study from r²SCAN+rVV10's energies, in HSE06's gap of 0.4 eV, has (0/−1) at 0.10 eV; (−1/−2) at 0.10 eV. That puts (0/−1) 0.30 eV and (−1/−2) 0.30 eV below HSE06's conduction-band bottom.", "At a charge of 0, with two unpaired electrons and 93% of the atoms' spin on one Ni, it has 6 Te at 2.65 to 3.29 Å, where Ge had 6 Te at 2.82 to 3.25 Å.", "In DD-RSH-CAM some of the charge is in a band at a charge of −1 and −2, so those are left out.", "At a charge of +1, DD-RSH-CAM leaves a force of 0.8 eV/Å, net of any in the perfect cell, on an atom of a localised state that misses being stable by 0.25 eV, so that state might gain up to some tenths of an eV by relaxing.", "The remaining notes are on the crystal's structure and ground state.", "The crystal's relaxation moved far from the starting structure.", "Another structure of this formula, one from Alexandria in space group R-3m, lies 9 meV per atom below the crystal."]}, "run_times": {"this_property": ["Our DFT code, r²SCAN DFPT permittivity and Born charges with their ground state (7 atoms, 196 k-points, 3,136-point k-mesh for the density and further k-points of its own for the field's response): 3.6 min on 16 vCPUs (AMD EPYC).", "Our DFT code, RPA@r²SCAN dielectric matrix at one q-point with its ground state (7 atoms, 4 k-points, 919 empty bands, 150 eV screening cutoff): 15 s on 16 vCPUs (AMD EPYC).", "Our DFT code, DD-RSH-CAM single point (7 atoms, 100 k-points): 38 min on 16 vCPUs (AMD EPYC).", "Our DFT code, DD-RSH-CAM's screened stand-in single point with band energies, 5 runs (7 atoms, 100 k-points): from 48 min (bands at 5 k-points) to 83 min (bands at 19 k-points) on 16 vCPUs (AMD EPYC), summing to 5.7 h.", "Our DFT code, r²SCAN single point, 2 runs (7 atoms): 5 s (49 k-points) and 11 s (196 k-points) on 4 vCPUs (AMD EPYC).", "Our DFT code, r²SCAN single point with band energies, 7 runs (7 atoms): from 9 s (100 k-points, bands at 4 k-points) to 18 s (121 k-points, bands at 88 k-points) on 4 vCPUs (AMD EPYC), summing to 84 s.", "Our DFT code, HSE06 single point with band energies, 2 runs (7 atoms, 100 k-points): 30 min (bands at 3 k-points) and 34 min (bands at 5 k-points) on 16 vCPUs (AMD EPYC).", "Our DFT code, r²SCAN DFPT permittivity and Born charges with their ground state (7 atoms, 49 k-points): 7.0 min on 4 vCPUs (AMD EPYC).", "Our DFT code, r²SCAN DFPT Γ-point phonons with their ground state (7 atoms, 49 k-points): 7.3 min on 16 vCPUs (AMD EPYC).", "pydefect, finite-size charge corrections, 30 runs: 2 to 3 s each on 4 vCPUs, summing to 78 s.", "Its runs, timed or not, include those on the perfect crystal, and the semilocal search for the defect's structures."]}}